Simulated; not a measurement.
{"material": "Hf0.5Zr0.5O2 with La on 6.25% of the cation sites and compensating vacancies on 1.56% of the O sites, as a (111) film at +2% biaxial strain", "wanted": "its permittivity, stiffness and piezoelectric constants", "series": ["Hf0.5Zr0.5O2 with 2 X on cation sites and 1 anion vacancy, in a cell of 32 formula units, as a (111) film at +2% strain: the element X changes", "Hf0.5Zr0.5O2 with 2 La on cation sites and 1 anion vacancy, in a cell of 32 formula units, as a (111) film: the strain changes", "Fluorite oxides with 2 La on cation sites and 1 anion vacancy, in a cell of 32 formula units, as a (111) film at +2% strain: the host changes", "Hf0.5Zr0.5O2 with 2n La on cation sites and n anion vacancies, in a cell of 32 formula units, as a (111) film at +2% strain: the number n changes"], "method": "Plane-wave PAW DFT in our DFT code, at 0 K, in a neutral periodic cell of 32 formula units, Hf15Zr15La2O63, with a smooth cutoff centred at 570 eV (510 in HSE06). Structures were searched with the learned potential PET-MAD, and relaxed on the forces of r²SCAN+rVV10. The cations are in one fixed quasi-random arrangement. Vacancies and guest anions are on the lowest sites that a search of each stress-free phase found. The search for the tetragonal phase leans against forms in which Hf and Zr lose their eighth bond, so such a form can lie lower. The film is a bulk cell with no surfaces, whose plane is held at this strain from the same composition's stress-free polar phase (positive is tensile). It can stretch and shear out of that plane. The other phases are clamped to that plane, each in the lowest of the orientations that fit it best. One that wasn't found may last in an orientation that fits less well. Values in r²SCAN, PBEsol and LDA are each relaxed again in that functional, on its own lattice. Gaps are between the last filled and the first empty level on four k-points that include Γ, after a search for lower electronic states, and HSE06's are on the r²SCAN+rVV10 structures. Optical permittivities and Born charges are by perturbation theory, on k-points that our DFT code refines. The ions' harmonic response, the stiffness and the Berry phases are by finite differences on the k-point (¼, ¼, ¼).", "definitions": "Permittivities are relative and at fixed strain, stiffnesses are at fixed field, and piezoelectric constants are the proper ones. All are those of one domain, with no part from moving walls, hopping defects or a change of phase. Axes 1, 2 and 3 are x, y and z, which lie along or near each cell's a, b and c. In the polar phase a is the long axis, and c points along the polarisation as counted from the fluorite structure. The tetragonal phase has a cell like the fluorite's, and its fourfold axis is that of its largest shift, which is usually a. d33f is along the normal of the film, with the plane across it clamped. A mean is a third of the trace. Stiffnesses are the slopes of the stress in the strained state, and C13 is that of σ3. The effective polar frequency is that at which one vibration with all the Born charges' strength would give the ions' part of the permittivity. The shifts are means along axis 3, for a field or a strain along it, and linearity is tested only there. Coordinations are Hoppe's effective ones.", "known_errors": ["Mean errors of r²SCAN+rVV10 against measurements at room temperature, with marks that were set beforehand: monoclinic and polar fluorites' static permittivity, 17% on 4 values (mark 25%); bulk yttria-stabilised zirconia's static permittivity, 21% on 4 values (mark 20%) and 44% on 1 change with doping, which misses; doped tetragonal and cubic films' static permittivity, 41% on 6 values (mark 25%), which misses; yttria-stabilised zirconia's optical permittivity, 9% on 1 value (mark 10%).", "For HfO2 and its alloys alone, the sizes were off by these amounts: static permittivity −31 to +145% (8 values).", "For ZrO2 and its alloys alone, the sizes were off by these amounts: static permittivity −11 to +27% (6 values); optical permittivity +9% (1 value).", "Laboratories differ by up to about half on these permittivities. Stiffnesses, piezoelectric constants, strained films and uncompensated vacancies weren't checked against measurements.", "Against denser k-meshes, in one or two doped cells, the semilocal permittivities, stiffnesses and e33 moved by 0.2% at most, and the shears' e by under 2%, but the one k-point splits tetragonal HfO2's two equal principal values by up to 6%.", "In 16 polar cells VASP, along our DFT code's patterns of shifts, differed on average by 2.9% in the ions' part of ε33, 3.7% in e33 and 0.6% in C33.", "In 3 doped hafnias, the standard deviation between two or three quasi-random arrangements was 0 to 2% in the monoclinic phase's mean static permittivity, 1 to 5% in the polar one's, 18 to 39% in the tetragonal one's and 7 to 43% in e33.", "In 5 doped zirconias, the standard deviation between two or three quasi-random arrangements was 0 to 1% in the monoclinic phase's mean static permittivity, 1 to 10% in the polar one's, 2 to 7% in the tetragonal one's and 3 to 32% in e33."], "doubts": ["Some of these results are doubtful; see the notes after them."], "phases": {"polar orthorhombic (Pca2₁)": {"mean_static_permittivity": {"r²SCAN+rVV10": 27.9, "r²SCAN": 29.0, "PBEsol": 29.2, "LDA": 27.1}, "static_permittivity_normal_to_the_film": {"r²SCAN+rVV10": 26.2, "r²SCAN": 27.0, "PBEsol": 27.6, "LDA": 26.2}, "static_permittivity_11_22_33": {"r²SCAN+rVV10": [22.5, 28.0, 33.3], "r²SCAN": [23.0, 29.7, 34.2], "PBEsol": [23.8, 30.4, 33.5], "LDA": [22.5, 28.0, 30.8]}, "mean_optical_permittivity": {"r²SCAN+rVV10": 4.85, "r²SCAN": 4.82, "PBEsol": 5.27, "LDA": 5.28}, "e33_C_per_m2": {"r²SCAN+rVV10": -1.45, "PBEsol": -1.48, "LDA": -1.49}, "e31_C_per_m2": {"r²SCAN+rVV10": -2.87, "r²SCAN": -3.47, "PBEsol": -2.62, "LDA": -1.85}, "e32_C_per_m2": {"r²SCAN+rVV10": -2.38, "r²SCAN": -2.44, "PBEsol": -2.14, "LDA": -1.9}, "e15_C_per_m2": {"r²SCAN+rVV10": -0.39, "r²SCAN": -0.55, "PBEsol": -0.41, "LDA": -0.23}, "e24_C_per_m2": {"r²SCAN+rVV10": 0.67, "r²SCAN": 0.61, "PBEsol": 0.71, "LDA": 0.76}, "d33f_pm_per_V": {"r²SCAN+rVV10": -2.16, "r²SCAN": -1.98, "PBEsol": -1.13, "LDA": -0.58}, "C11_C22_C33_GPa": {"r²SCAN+rVV10": [279, 343, 351], "r²SCAN": [231, 336, 346], "PBEsol": [270, 333, 338], "LDA": [324, 356, 355]}, "C23_C13_C12_GPa": {"r²SCAN+rVV10": [110, 80, 95], "r²SCAN": [103, 60, 75], "PBEsol": [107, 78, 96], "LDA": [118, 101, 122]}, "C44_C55_C66_GPa": {"r²SCAN+rVV10": [76, 61, 96], "r²SCAN": [75, 49, 88], "PBEsol": [72, 55, 89], "LDA": [77, 67, 99]}, "gap_eV": {"r²SCAN+rVV10": 3.97, "r²SCAN": 3.99, "PBEsol": 3.49, "LDA": 3.48, "HSE06": 5.03}, "lattice_constants_A": {"r²SCAN+rVV10": [5.323, 5.109, 5.141], "r²SCAN": [5.342, 5.123, 5.155], "PBEsol": [5.312, 5.104, 5.133], "LDA": [5.263, 5.065, 5.091]}, "what_explains_them_in_r²SCAN+rVV10": {"angles_deg": [91.4, 91.5, 91.4], "volume_per_cation_site_A3": 34.92, "density_g_per_cm3": 7.923, "by_element": {"La": {"coordination": 6.6, "bond_A": 2.411, "bader_charge_e": 2.15, "mean_born_charge_e": 4.27, "shift_against_O_pm_per_MV_per_cm": 1.55, "shift_against_O_pm_per_percent_of_strain": -2.01}, "Hf": {"coordination": 6.6, "bond_A": 2.142, "bader_charge_e": 2.73, "mean_born_charge_e": 5.23, "shift_against_O_pm_per_MV_per_cm": 1.25, "shift_against_O_pm_per_percent_of_strain": -1.05}, "Zr": {"coordination": 6.4, "bond_A": 2.148, "bader_charge_e": 2.68, "mean_born_charge_e": 5.29, "shift_against_O_pm_per_MV_per_cm": 1.28, "shift_against_O_pm_per_percent_of_strain": -1.03}, "O": {"coordination": 3.3, "bond_A": 2.151, "bader_charge_e": -1.36, "mean_born_charge_e": -2.64}}, "mean_stress_in_the_plane_GPa": 6.1, "anions'_mean_polar_shift_A": 0.258, "vacancies'_and_guest_anions'_sites": [{"what": "anion vacancy", "bonded_sites": ["Hf", "La", "Zr"], "nearest_dopant_A": 2.1}], "effective_polar_frequency_per_cm": 265, "ions'_part_of_the_permittivity_33": {"linear": 28.5, "between fields of ±1 MV/cm": 29.2}, "with_the_ions_clamped": {"e33_C_per_m2": 0.57, "C33_GPa": 404}, "ions'_part_of_e33_C_per_m2": {"linear": -2.02, "between strains of ±0.5%": -2.02}}}, "tetragonal (P4₂/nmc)": {"orientation": "It has its fourfold axis at about 55° to the film's normal.", "mean_static_permittivity": {"r²SCAN+rVV10": 39.3, "PBEsol": 34.5}, "static_permittivity_normal_to_the_film": {"r²SCAN+rVV10": 34.0, "PBEsol": 29.4}, "static_permittivity's_principal_values": {"r²SCAN+rVV10": [21.3, 38.6, 57.9], "PBEsol": [22.6, 33.0, 47.8]}, "mean_optical_permittivity": {"r²SCAN+rVV10": 4.82, "PBEsol": 5.25}, "gap_eV": {"r²SCAN+rVV10": 4.17, "PBEsol": 3.69, "HSE06": 5.29}, "lattice_constants_A": {"r²SCAN+rVV10": [5.263, 5.128, 5.141], "PBEsol": [5.245, 5.119, 5.136]}, "share_of_Hf_and_Zr_with_eight_bonds_of_those_that_vacancies_allow": {"r²SCAN+rVV10": 0.15, "PBEsol": 0.15}, "no_value": {"r²SCAN": "It distorted past our own limits for counting it as that phase. It ended 0.33 Å rms from the pure tetragonal phase, with 1 atom over 0.7 Å from its sites, and 36% of the way to the monoclinic phase.", "LDA": "It distorted past our own limits for counting it as that phase. It ended 0.31 Å rms from the pure tetragonal phase, with 1 atom over 0.7 Å from its sites, and 31% of the way to the antipolar phase."}, "what_explains_them_in_r²SCAN+rVV10": {"angles_deg": [91.2, 92.2, 91.8], "volume_per_cation_site_A3": 34.63, "density_g_per_cm3": 7.989, "by_element": {"La": {"coordination": 7.1, "bond_A": 2.419, "bader_charge_e": 2.15, "mean_born_charge_e": 4.27, "shift_against_O_pm_per_MV_per_cm": 3.62}, "Hf": {"coordination": 6.4, "bond_A": 2.129, "bader_charge_e": 2.73, "mean_born_charge_e": 5.23, "shift_against_O_pm_per_MV_per_cm": 1.73}, "Zr": {"coordination": 6.4, "bond_A": 2.141, "bader_charge_e": 2.69, "mean_born_charge_e": 5.31, "shift_against_O_pm_per_MV_per_cm": 2.81}, "O": {"coordination": 3.2, "bond_A": 2.144, "bader_charge_e": -1.36, "mean_born_charge_e": -2.64}}, "mean_stress_in_the_plane_GPa": 2.5, "anions'_mean_tetragonal_shift_along_a_b_c_A": [0.31, 0.01, 0.01], "vacancies'_and_guest_anions'_sites": [{"what": "anion vacancy", "bonded_sites": ["Hf", "La", "Zr", "Zr"], "nearest_dopant_A": 2.1}], "effective_polar_frequency_per_cm": 217, "ions'_part_of_the_permittivity_33": {"linear": 49.5, "between fields of ±1 MV/cm": 52.0}}}, "monoclinic (P2₁/c)": {"orientation": "It has its long axis (when stress-free) at about 55° to the film's normal, its twofold axis at about 55° to the film's normal and the normal within its obtuse angle.", "mean_static_permittivity": {"r²SCAN+rVV10": 20.5, "r²SCAN": 20.9, "PBEsol": 21.3, "LDA": 20.2}, "static_permittivity_normal_to_the_film": {"r²SCAN+rVV10": 21.0, "r²SCAN": 21.4, "PBEsol": 21.8, "LDA": 20.6}, "static_permittivity's_principal_values": {"r²SCAN+rVV10": [17.7, 21.2, 22.6], "r²SCAN": [17.7, 21.7, 23.2], "PBEsol": [18.1, 22.3, 23.6], "LDA": [17.5, 21.0, 22.2]}, "mean_optical_permittivity": {"r²SCAN+rVV10": 4.85, "r²SCAN": 4.81, "PBEsol": 5.26, "LDA": 5.28}, "gap_eV": {"r²SCAN+rVV10": 4.01, "r²SCAN": 4.06, "PBEsol": 3.54, "LDA": 3.49, "HSE06": 5.07}, "lattice_constants_A": {"r²SCAN+rVV10": [5.15, 5.342, 4.993], "r²SCAN": [5.172, 5.353, 5.008], "PBEsol": [5.143, 5.339, 4.983], "LDA": [5.092, 5.301, 4.943]}, "what_explains_them_in_r²SCAN+rVV10": {"angles_deg": [90.4, 95.3, 90.7], "volume_per_cation_site_A3": 34.2, "density_g_per_cm3": 8.09, "by_element": {"La": {"coordination": 6.1, "bond_A": 2.373, "bader_charge_e": 2.13, "mean_born_charge_e": 4.33, "shift_against_O_pm_per_MV_per_cm": 0.73}, "Hf": {"coordination": 6.6, "bond_A": 2.126, "bader_charge_e": 2.71, "mean_born_charge_e": 5.18, "shift_against_O_pm_per_MV_per_cm": 0.58}, "Zr": {"coordination": 6.6, "bond_A": 2.138, "bader_charge_e": 2.67, "mean_born_charge_e": 5.24, "shift_against_O_pm_per_MV_per_cm": 0.61}, "O": {"coordination": 3.3, "bond_A": 2.135, "bader_charge_e": -1.35, "mean_born_charge_e": -2.62}}, "mean_stress_in_the_plane_GPa": -1.7, "vacancies'_and_guest_anions'_sites": [{"what": "anion vacancy", "bonded_sites": ["Hf", "La", "Zr"], "nearest_dopant_A": 2.1}], "effective_polar_frequency_per_cm": 326, "ions'_part_of_the_permittivity_33": {"linear": 16.4, "between fields of ±1 MV/cm": 16.4}}}}, "changes": {"from": "Hf0.5Zr0.5O2 with La on 6.25% of the cation sites and compensating vacancies on 1.56% of the O sites, as a (111) film at 0% biaxial strain", "the polar phase's static permittivity normal to the film": {"r²SCAN+rVV10": 2.2, "r²SCAN": 2.1, "PBEsol": 2.3, "LDA": 2.4, "methods_agree_on_the_sign": "yes"}, "the polar phase's e33, in C/m²": {"r²SCAN+rVV10": 0.03, "r²SCAN": -0.27, "PBEsol": -0.08, "LDA": 0.11, "methods_agree_on_the_sign": "no"}, "the polar phase's d33 with its plane clamped, in pm/V": {"r²SCAN+rVV10": 1.39, "r²SCAN": 1.91, "PBEsol": 2.09, "LDA": 2.12, "methods_agree_on_the_sign": "yes"}, "the tetragonal phase's static permittivity normal to the film, with its fourfold axis at about 55° to the film's normal": {"r²SCAN+rVV10": -4.6, "PBEsol": -10.7, "methods_agree_on_the_sign": "yes", "note": "In at least one method the other case's tetragonal cell is far from its pure phase."}, "the monoclinic phase's static permittivity normal to the film, with its long axis (when stress-free) at about 55° to the film's normal, its twofold axis at about 55° to the film's normal and the normal within its obtuse angle": {"r²SCAN": -1.5, "PBEsol": -1.3, "LDA": -1.2, "methods_agree_on_the_sign": "yes", "note": "In at least one method the other case's monoclinic cell is far from its pure phase."}}, "r²SCAN+rVV10_structure_of_the_polar_phase": {"cell_A": [[10.645, -0.119, -0.141], [-0.129, 10.216, -0.141], [-0.129, -0.119, 10.28]], "fractional_positions": {"La": "0.9924 0.9966 0.9947; 0.7546 0.5083 0.7527", "Hf": "0.9847 0.9894 0.5007; 0.0205 0.7558 0.2463; 0.9834 0.4887 0.4978; 0.0131 0.2610 0.7476; 0.7370 0.7601 0.4945; 0.7348 0.2554 0.5008; 0.4939 0.7600 0.7370; 0.5139 0.7564 0.2464; 0.4862 0.4872 0.0056; 0.4872 0.4873 0.5054; 0.5135 0.2508 0.7491; 0.2680 0.9951 0.2494; 0.2392 0.7534 0.0005; 0.2345 0.7595 0.4966; 0.2346 0.2629 0.0052", "Zr": "0.0202 0.7507 0.7404; 0.9883 0.4876 0.9997; 0.0146 0.2615 0.2523; 0.7635 0.9889 0.7414; 0.7665 0.9973 0.2577; 0.7377 0.7666 0.0169; 0.7656 0.4921 0.2524; 0.7345 0.2572 0.0025; 0.4846 0.9891 0.9987; 0.4833 0.9914 0.4977; 0.5149 0.2577 0.2498; 0.2600 0.9940 0.7521; 0.2705 0.4886 0.7513; 0.2699 0.4946 0.2548; 0.2342 0.2551 0.5018", "O": "0.8461 0.8384 0.8636; 0.8867 0.8544 0.6215; 0.8636 0.8594 0.3773; 0.8780 0.8474 0.1354; 0.9526 0.5887 0.8193; 0.8303 0.5991 0.5507; 0.9373 0.5900 0.3118; 0.8104 0.5865 0.0423; 0.8721 0.3411 0.8795; 0.8870 0.3547 0.6204; 0.8603 0.3588 0.3761; 0.8858 0.3657 0.1299; 0.9260 0.0898 0.7928; 0.8120 0.0837 0.5583; 0.9363 0.0940 0.3259; 0.8100 0.1015 0.0885; 0.6061 0.8562 0.8753; 0.6276 0.8850 0.6229; 0.6109 0.8887 0.3760; 0.6333 0.8995 0.1283; 0.5903 0.6427 0.5993; 0.6848 0.6614 0.3188; 0.5738 0.6550 0.0782; 0.6055 0.3778 0.8825; 0.6274 0.3777 0.6197; 0.6154 0.3960 0.3761; 0.6345 0.3931 0.1270; 0.6758 0.1424 0.8302; 0.5720 0.1486 0.5799; 0.6784 0.1591 0.3269; 0.5631 0.1579 0.0761; 0.3601 0.8567 0.8708; 0.3793 0.8620 0.6191; 0.3601 0.8588 0.3702; 0.3907 0.8582 0.1217; 0.4593 0.5912 0.8305; 0.3349 0.6037 0.5838; 0.4382 0.5983 0.3355; 0.3270 0.5953 0.0786; 0.3622 0.3587 0.8775; 0.3874 0.3578 0.6278; 0.3651 0.3613 0.3795; 0.3852 0.3584 0.1283; 0.4295 0.0900 0.8250; 0.3193 0.0961 0.5777; 0.4329 0.0947 0.3269; 0.3159 0.0911 0.0739; 0.1228 0.8752 0.8640; 0.1354 0.8931 0.6182; 0.1123 0.8916 0.3754; 0.1479 0.8811 0.1313; 0.1974 0.6495 0.8250; 0.0800 0.6527 0.5690; 0.1846 0.6572 0.3235; 0.0696 0.6601 0.0695; 0.1179 0.3883 0.8780; 0.1370 0.3930 0.6277; 0.1146 0.3936 0.3785; 0.1400 0.4065 0.1271; 0.1729 0.1498 0.8351; 0.0696 0.1578 0.5737; 0.1844 0.1565 0.3256; 0.0761 0.1808 0.0847"}}, "notes_on_the_results": {"doubts": ["In every method the tetragonal cell has distorted with the cell's own period, and only 15% of the Hf and Zr that could have eight bonds keep them. That can halve its permittivity."]}, "run_times": ["one phase's search with PET-MAD, and its r²SCAN+rVV10 relaxations in our DFT code, 6 runs (95 atoms): 694 to 3,458 s each on 4 vCPUs (AMD EPYC).", "one phase's r²SCAN+rVV10 relaxations in our DFT code as a clamped film, with starts and steps from PET-MAD, 3 runs (95 atoms): 173 to 634 s each on 8 vCPUs (AMD EPYC, Intel Xeon).", "r²SCAN+rVV10 relaxations and responses to fields and strains, for 3 phases, in our DFT code (95 atoms): 3,512 s on 16 vCPUs (AMD EPYC).", "the phases relaxed again in r²SCAN, in our DFT code, with steps from PET-MAD (95 atoms): 410 s on 8 vCPUs (AMD EPYC 9755).", "r²SCAN relaxations and responses to fields and strains, for 2 phases, in our DFT code (95 atoms): 2,419 s on 8 vCPUs (AMD EPYC).", "the phases relaxed again in PBEsol, in our DFT code, with steps from PET-MAD (95 atoms): 200 s on 8 vCPUs (AMD EPYC).", "PBEsol relaxations and responses to fields and strains, for 3 phases, in our DFT code (95 atoms): 2,268 s on 16 vCPUs (AMD EPYC).", "the phases relaxed again in LDA, in our DFT code, with steps from PET-MAD (95 atoms): 202 s on 8 vCPUs (AMD EPYC 9755).", "LDA relaxations and responses to fields and strains, for 2 phases, in our DFT code (95 atoms): 2,590 s on 8 vCPUs (Intel Xeon).", "HSE06 single points in our DFT code, with a search for lower electronic states (95 atoms): 2,324 s on 16 vCPUs (Intel Xeon)."]}